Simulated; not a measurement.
{"formula": "ZrTaRu2Si2", "space_group": "Pm", "property": "plasma frequency and Fermi velocity", "method": {"name": "r²SCAN", "program": "The DFT code and BoltzTraP2 26.3.1", "known_error": "In our tests on 28 metals, its plasma frequencies missed the measured ones by 13% in the median and were mostly too high, most of all in the magnets Fe and FeSn, at 1.7 and 2.6 times the measured."}, "notes": ["BoltzTraP2 interpolated the bands from 1526 irreducible k-points. The sums over the Fermi surface are at 300 K, without spin–orbit coupling. The plasma frequency is Drude's, unscreened. All electrons are taken to have one mean free path λ, which isn't calculated. Correlations that make electrons heavier are left out."], "structure": {"cell": {"a": 6.509, "b": 3.767, "c": 11.162, "beta": 90.34}, "sites": [["Zr", "1a", 0, 0, 0], ["Zr", "1a", 0.0007, 0, 0.5787], ["Zr", "1a", 0.4988, 0, 0.4988], ["Ta", "1a", 0.3637, 0, 0.7929], ["Ta", "1a", 0.5015, 0, 0.0808], ["Ta", "1a", 0.8591, 0, 0.2876], ["Ru", "1b", 0.0369, 0.5, 0.7924], ["Ru", "1b", 0.1634, 0.5, 0.1659], ["Ru", "1b", 0.1639, 0.5, 0.4107], ["Ru", "1b", 0.5323, 0.5, 0.2855], ["Ru", "1b", 0.6626, 0.5, 0.914], ["Ru", "1b", 0.6654, 0.5, 0.668], ["Si", "1a", 0.277, 0, 0.2852], ["Si", "1a", 0.7777, 0, 0.7891], ["Si", "1b", 0.2922, 0.5, 0.6278], ["Si", "1b", 0.2961, 0.5, 0.9581], ["Si", "1b", 0.7851, 0.5, 0.124], ["Si", "1b", 0.7893, 0.5, 0.4513]], "relaxed_in": "r²SCAN", "starting_structure": "a calculated one from the Materials Project"}, "values": {"plasma_frequency_eV": 3.21, "rms_fermi_velocity_1e5_m_per_s": 3.63, "resistivity_times_mean_free_path_1e-16_ohm_m2": 19.2, "lowest_plasma_frequency_eV": 1.64, "highest_plasma_frequency_eV": 5.02, "resistivity_times_mean_free_path_along_best_axis_1e-16_ohm_m2": 8.66, "resistivity_times_mean_free_path_along_worst_axis_1e-16_ohm_m2": 52.7}, "ground_state": {"method": "r²SCAN", "program": "dft", "energy_above_hull_meV_per_atom": 26, "magnetic_order": "none"}, "notes_on_the_results": {"notes": ["The plasma frequency is 5.02 eV along b, 1.73 at 19° from the normal to the ab plane and 1.64 at 19° from a, with a root mean square of 3.21. On their own k-mesh, these sums have 0.46 states per eV and atom at the Fermi level.", "The resistivity times λ is 8.66 × 10⁻¹⁶ Ω m² along b, 46.3 at 6° from [101] and 52.7 at 24° from a, with a harmonic mean of 19.2."]}, "run_times": {"this_property": ["r²SCAN single point with band energies, 8 runs (18 atoms, 162 k-points): from 23 s (bands at 80 k-points) to 1.8 min (bands at 553 k-points) on 16 vCPUs (AMD EPYC), summing to 9.3 min.", "BoltzTraP2, band interpolation and Boltzmann transport, 4 runs (18 atoms): from 3 s (8 bands, 80 irreducible k-points) to 9 s (9 bands, 1,526 irreducible k-points) on 4 vCPUs (Intel Xeon), summing to 19 s.", "Together these used 2.5 vCPU-hours."]}}